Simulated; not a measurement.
{"fragment": "CH3O", "formula": "CH3O", "covered_by": "O*, 10 in the cell, or 9.8 a nm²", "face": "Ru(0001)", "about": "Part of a network of reactions for the thermal atomic layer deposition of Ru on itself. The slab was cut from the crystal at rev-vdW-DF2's lattice (a = 2.711, c = 4.276 Å), and is 6.4 Å thick, with its lowest 50% of atoms held. In rev-vdW-DF2's tests of this slab with Cl, CO and an adatom, a finer k-mesh than the energies' moved an energy of adsorption by up to 0.01 eV (0.5%), a wider cell (where the site was the same) by 0.01 eV (0.6%), and more held layers by 0.07 eV (3.3%), where the percentages are of those energies' mean size.", "method": "Plane-wave PAW DFT in our DFT code. rev-vdW-DF2 made the structures and vibrations, from starts that learned potentials proposed, and r²SCAN+rVV10, optB88-vdW and RPBE are single points on those structures. optB88-vdW is close kin to rev-vdW-DF2, so their agreement shows little. RPBE has no dispersion, so it binds large fragments too weakly, to the slab and to each other. A star marks what is adsorbed. Energies are electronic, with no zero-point energy unless they say so. PET-MAD ran with D3 dispersion. The slab is Ru64, with its lowest 32 atoms held, in a cell of 1.02 nm² by 22.5 Å, with a dipole correction. Its k-mesh is 2×2 shifted for structures and 3×3 shifted for energies, which are extrapolated from a Gaussian smearing of 0.2 eV. Each energy had a search for lower electronic states. rev-vdW-DF2's also tested for a magnet, and the other methods have spin only where it found one. In a bond or a structure the slab's atoms are marked (s) and the layer's (l), and z is from the slab's highest atom under the layer alone. Atoms count as bonded within 1.22 times the sum of their covalent radii plus 0.1 Å, and hollows of different stacking aren't told apart. Wavenumbers are with the slab held still, so by the reduced mass the stretch of a bond to one of its atoms is too low, by up to about half where that atom is much the lighter. The layer is held still too, so the stretch of a heavy atom's bond to one of its light atoms can be several times too low. The layer's copies are spectators, and whatever the equation names is added to them. Every structure has that same count, which stay whole on the slab but are arranged anew, and its energy is taken against the layer alone, as its own search arranged it, which needn't be the lowest way. What is added can squeeze the spectators into the rest of a small cell, which can cost more than on a wide face at this coverage. Only a metal atom that is added, bare or in a complex, may bond to spectators, and not if one of its ligands is their like. Any other bond to one counts as another species, and so as another step. Whether such a layer would form, or last at a process's temperature, isn't tested here.", "the_layer_alone_in_rev-vdW-DF2": {"copies_by_their_bonds": {"O to 3 Ru": 10}}, "known_errors": ["Against 9 binding energies of H, O and small molecules on Ru, Rh and Ir, derived from measurements, the mean absolute error was 0.33 eV (29% of the mean size) in rev-vdW-DF2, 0.49 (43%) in r²SCAN+rVV10, 0.33 (29%) in optB88-vdW and 0.29 (25%) in RPBE. In rev-vdW-DF2, all of them were too strong. RPBE's error is mostly that of NH₃ and two alkanes, which it binds too weakly or not at all. In rev-vdW-DF2, 7 differences between them of over 0.2 eV (0.61 on average) were 25% off, and 100% had the right sign. So rev-vdW-DF2 missed our pass mark (0.2 eV and 25%, with differences under 50% off and 85% right in sign). Trends between faces are barely tested. No measured case had a halogen, a precursor or a large ligand, or was on Mo or a compound.", "That check is of clean faces. Among spectators only two values were checked, water's binding among O on Ru and CO's barrier to burning among O on Rh (with 0.44 of a layer, against the measured 0.5), and the mean absolute error was 0.18 eV (20% of the mean size) in rev-vdW-DF2, 0.33 (37%) in r²SCAN+rVV10, 0.18 (21%) in optB88-vdW and 0.27 (30%) in RPBE. These are too few for a pass.", "A lower arrangement may exist. A fragment that is no step's reactant has seldom had such a start.", "Of 161 random states and tops on covered faces, a search twice as long from another seed found one lower by over 0.1 eV for 29 (18%), by 1.12 eV at most, and only a higher one for 25. It found one for 1 of the 2 that had none.", "In 14 random cases with no spin in the narrower cells, VASP's r²SCAN+rVV10 gave the saddles' heights over their two ends within 0.008 eV of this program's on average (1.0% of their mean size), and 0.04 eV at worst."], "search": "The learned potential PET-MAD relaxed 72 starts, and then 32 changes to the lowest. Some were set aside, as it broke up (2 starts). Another learned potential relaxed the lowest again. DFT relaxed 4 of the proposed structures.", "reaction": "CH4(g) + H2O(g) → CH3O* + 1.5 H2(g)", "its_energy_eV": {"covered": {"rev-vdW-DF2": 0.65, "r²SCAN+rVV10": 0.64, "optB88-vdW": 0.59, "RPBE": 1.54, "range": "0.95 eV, 111% of their mean size (0.06 eV without RPBE)", "signs": "agree"}, "clean": {"rev-vdW-DF2": 0.34, "r²SCAN+rVV10": 0.32, "optB88-vdW": 0.28, "RPBE": 1.18}}, "rise_from_the_clean_face_eV": {"rev-vdW-DF2": 0.31, "r²SCAN+rVV10": 0.31, "optB88-vdW": 0.31, "RPBE": 0.36, "range": "0.05 eV, 16% of their mean size (0.00 eV without RPBE)", "signs": "agree"}, "in_rev-vdW-DF2": {"bonded": "O to 3 Ru", "bonded_on_the_clean_face": "O to 3 Ru", "bonds_to_the_slab_Å": {"O5–Ru(s)": [2.13, 2.13, 2.15]}, "own_bonds_Å": {"C1–H2": 1.1, "C1–H3": 1.1, "C1–H4": 1.1, "C1–O5": 1.44}, "bader_charge_e": -0.37, "bader_charges_e": {"C1": 0.45, "H2": 0.06, "H3": 0.06, "H4": 0.06, "O5": -0.99}, "work_function_eV": {"the_layer_alone": 6.38, "with_it": 5.66}, "wavenumbers_cm-1": "80 91 119 321 329 341 965 1121 1126 1405 1420 1422 2941 3031 3034", "to_the_nearest_spectators_Å": ["O5–O(l) 3.07", "O5–O(l) 3.07", "H3–O(l) 3.61"], "structure_Å": "C1 0.00 0.00 2.87; H2 0.05 1.02 3.26; H3 0.92 -0.55 3.10; H4 -0.88 -0.53 3.27; O5 -0.14 0.08 1.43; Ru(s) 1.18 0.79 -0.08; Ru(s) -1.38 0.79 -0.17; Ru(s) -0.10 -1.43 -0.07; O(l) -0.06 -2.98 1.16; O(l) 2.55 1.53 1.16; O(l) 3.99 -0.74 1.20"}, "run_times": ["a search for a fragment's layers with the learned potential PET-MAD (82 atoms): 707 s on 16 vCPUs (AMD EPYC).", "anneals by molecular dynamics, and relaxations with a learned potential, and not DFT (74 atoms): 107 s on one shared H100.", "relaxations with a learned potential, and not DFT, 2 runs (74 to 79 atoms): 1 s each on one shared H100.", "rev-vdW-DF2 relaxation of a slab in our DFT code, 8 runs (74 to 79 atoms): 36 to 140 s each on 16 vCPUs (AMD EPYC).", "rev-vdW-DF2 single point on a slab in our DFT code, with a search for lower electronic states, 3 runs (74 to 79 atoms): 18 to 240 s each on 16 vCPUs (AMD EPYC).", "a search for a fragment's poses with the learned potential PET-MAD (69 atoms): 95 s on 16 vCPUs (AMD EPYC).", "a search for a fragment's poses among spectators with the learned potential PET-MAD (79 atoms): 177 s on 16 vCPUs (Intel Xeon).", "r²SCAN+rVV10 single point on a slab in our DFT code, with a search for lower electronic states, 2 runs (74 to 79 atoms): 125 to 326 s each on 16 vCPUs (AMD EPYC, Intel Xeon).", "optB88-vdW single point on a slab in our DFT code, with a search for lower electronic states, 2 runs (74 to 79 atoms): 40 to 189 s each on 16 vCPUs (AMD EPYC, Intel Xeon).", "RPBE single point on a slab in our DFT code, with a search for lower electronic states, 2 runs (74 to 79 atoms): 33 to 72 s each on 16 vCPUs (AMD EPYC, Intel Xeon).", "rev-vdW-DF2 force constants of an adsorbate by finite differences in our DFT code (79 atoms): 588 s on 16 vCPUs (Intel Xeon)."]}